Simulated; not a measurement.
{"material": "amorphous Ge₄₃Si₂₄Se₃₃", "family": "infrared chalcogenide glasses", "design": {"base": "Ge", "second": "Se", "second_percent": 33, "third": "Si", "third_percent": 24, "fourth": null, "fourth_percent": 0}, "nominal_atomic_percent": {"Ge": 43.0, "Se": 33.0, "Si": 24.0}, "method": "One cell of this glass, which learned potentials quenched from the melt and DFT then relaxed. One cell's values scatter about the glass's. The melts were cooled under a load, which was chosen to bring six trial glasses near their measured densities. So fast a quench leaves more disorder than a real glass has, and the composition may really crystallise or unmix. VASP then calculated the cells in r²SCAN+rVV10 at one k-point, without spin. A cell counts as relaxed if no force is over 0.15 eV/Å. A learned potential proposes how the ions follow a strain or a field, and directions in which it slides are pinned. That can leave one cell's modulus a fifth too high. The moduli are Voigt's averages, an upper bound. Neighbours are counted within 0.4 Å of the sum of their covalent radii but not across four-membered rings, and their means are over the atoms. The mean bond length averages each kind of bond's median. The formation energy is from the elements' crystals and molecules, whose runs had their own cutoff and k-meshes, with no correction. The electrons' responses are plain r²SCAN's. The spectrum is of independent electrons on a finer mesh, with the empty bands raised by HSE06's shift. Tauc's line is fitted where α is 100,000 to 400,000 per cm. The index is at 1550 nm, from that spectrum alone. The index leaves out the defects' absorption, below the Tauc gap or under 0.25 eV in r²SCAN. A nearly gapless cell's index can be a fifth from the others'.", "check_against_measurements": {"summary": "Against measurements on chalcogenide films and glasses, this method's mean error, and its root-mean-square error in a change, were: density 3% low and 4% (32 cases, and 1 with no value); Young's modulus 14% low and 20% (32 cases); index 7% high and 11% (18 cases); dielectric constant κ 4% high and 24% (8 cases, and 2 with no value); Tauc gap 22% low and 29% (27 cases). Over amorphous materials of all sorts, they were 1% high and 2% for 50 bond lengths, and 1% high and 13% for 53 coordination numbers. Between like materials the Tauc gap did no better than predicting no change. There were too few cases to judge dielectric constant κ. No formation energy or thermal conductivity was compared.", "properties": {"density": {"bar": "met", "least_change_taken_as_resolved": "10%"}, "Young's modulus": {"bar": "missed, with an error in a change of 20%, against a bar of 13% and 44% for predicting no change", "least_change_taken_as_resolved": "22%"}, "refractive index": {"bar": "missed, with an error in a change of 11%, against a bar of 3.5% and 22% for predicting no change", "least_change_taken_as_resolved": "13%"}, "mean bond length": {"bar": "missed, with an error in a change of 2.7% among films, against a bar of 2% and 22% for predicting no change", "least_change_taken_as_resolved": "4%"}, "mean coordination number": {"bar": "missed, with an error in a change of 13% (15% among films), against a bar of 10% and 69% for predicting no change", "least_change_taken_as_resolved": "17%"}}, "failed": {"Tauc gap, between like materials": "an error in a change of 29%, against a bar of 9% and 24% for predicting no change"}}, "atoms_in_the_cell": {"Ge": 43, "Se": 33, "Si": 24}, "density_g_per_cm3": 4.32, "youngs_modulus_gpa": 56.708, "mean_coordination": 3.34, "mean_bond_length_angstrom": 2.438, "formation_energy_ev_per_atom": -0.046, "refractive_index": 3.852, "tauc_gap_ev": 0.85, "bulk_modulus_gpa": 36.856, "shear_modulus_gpa": 22.801, "electronic_dielectric_constant": 11.944, "hse06_gap_between_levels_at_gamma_ev": 0.887, "failures": [], "structure_from_the_learned_potential": {"cubic_cell_side_angstrom": 13.548, "positions_angstrom": {"Ge": [[9.132, 3.464, 9.834], [11.031, 2.597, 3.318], [13.193, 12.775, 4.55], [9.841, 11.125, 7.213], [11.941, 6.503, 1.251], [3.636, 1.221, 12.564], [4.996, 8.3, 11.824], [5.915, 3.236, 3.993], [12.976, 3.776, 10.09], [11.622, 9.858, 8.464], [7.065, 8.241, 7.968], [11.035, 10.508, 1.784], [7.964, 5.454, 10.763], [4.59, 5.548, 0.96], [10.002, 11.105, 11.502], [7.066, 7.251, 3.854], [11.13, 5.501, 12.73], [6.015, 6.676, 6.206], [1.206, 3.84, 1.899], [3.815, 5.237, 12.108], [10.525, 12.448, 5.178], [9.286, 1.111, 5.802], [1.27, 8.84, 2.036], [2.422, 2.378, 5.465], [8.753, 5.681, 13.026], [3.964, 10.701, 7.167], [6.115, 7.514, 1.495], [8.435, 9.156, 11.596], [8.582, 12.89, 10.593], [12.566, 4.589, 2.683], [10.072, 1.286, 10.807], [8.239, 3.317, 4.807], [6.005, 3.668, 1.613], [0.617, 3.805, 6.575], [11.61, 1.213, 12.988], [0.932, 3.988, 13.099], [1.143, 1.431, 2.047], [13.287, 10.626, 3.039], [10.168, 8.194, 1.928], [7.352, 0.776, 7.268], [8.289, 7.924, 0.258], [6.202, 10.546, 8.558], [12.338, 11.126, 10.512]], "Se": [[9.5, 2.331, 1.3], [5.192, 3.6, 8.981], [4.857, 7.387, 9.431], [0.178, 13.501, 12.204], [11.668, 0.684, 9.026], [4.435, 8.714, 5.527], [12.32, 9.159, 4.72], [3.618, 1.093, 7.124], [8.08, 4.622, 6.815], [12.468, 8.988, 12.284], [2.683, 11.994, 1.488], [12.371, 0.806, 2.156], [0.724, 11.824, 6.616], [1.6, 2.857, 9.599], [6.328, 10.307, 11.154], [3.218, 5.394, 6.557], [12.737, 1.906, 5.754], [13.385, 5.722, 4.659], [0.426, 6.241, 10.292], [9.146, 8.93, 6.27], [6.952, 2.349, 11.999], [5.213, 9.738, 1.595], [2.824, 9.498, 12.076], [10.178, 12.034, 0.159], [6.548, 13.206, 0.57], [5.573, 0.916, 3.779], [2.067, 0.466, 4.023], [11.349, 6.086, 7.477], [1.235, 8.172, 7.45], [8.859, 5.403, 3.314], [4.575, 13.317, 10.904], [9.18, 11.216, 3.407], [5.544, 11.655, 5.527]], "Si": [[13.28, 9.8, 6.705], [6.66, 0.04, 11.836], [2.932, 5.254, 2.74], [1.859, 0.118, 0.145], [11.089, 4.042, 8.497], [10.813, 7.647, 9.095], [7.326, 2.979, 8.308], [11.942, 7.074, 11.081], [2.546, 7.467, 5.722], [1.592, 6.982, 3.642], [7.95, 12.248, 8.386], [8.283, 4.228, 1.302], [12.325, 3.47, 12.378], [5.43, 0.321, 5.961], [8.902, 8.905, 3.962], [5.564, 5.393, 10.385], [1.525, 6.188, 12.393], [5.649, 1.743, 0.238], [11.032, 2.035, 7.242], [2.619, 3.155, 11.682], [0.242, 7.666, 0.235], [3.086, 9.843, 0.765], [8.58, 7.559, 9.754], [3.797, 4.156, 4.646]]}}, "structure_relaxed_by_dft": {"cubic_cell_side_angstrom": 13.502, "positions_angstrom": {"Ge": [[9.046, 3.407, 9.861], [11.041, 2.536, 3.353], [13.2, 12.807, 4.685], [9.907, 11.343, 7.171], [11.898, 6.441, 1.224], [3.611, 1.208, 12.513], [5.0, 8.268, 11.758], [5.841, 3.279, 4.004], [12.871, 3.741, 10.085], [11.574, 9.849, 8.424], [7.274, 8.35, 7.715], [10.996, 10.455, 1.795], [7.871, 5.433, 10.718], [4.57, 5.564, 0.947], [10.035, 11.056, 11.404], [7.006, 7.183, 3.851], [11.084, 5.41, 12.665], [6.006, 6.661, 6.257], [1.224, 3.81, 1.898], [3.783, 5.223, 12.074], [10.454, 12.547, 4.974], [9.151, 1.245, 5.664], [1.267, 8.88, 2.025], [2.385, 2.39, 5.462], [8.701, 5.614, 12.988], [3.943, 10.613, 7.174], [6.136, 7.476, 1.443], [8.463, 9.096, 11.499], [8.584, 12.87, 10.55], [12.52, 4.525, 2.668], [10.142, 1.262, 10.696], [8.098, 3.408, 4.883], [5.953, 3.67, 1.622], [0.64, 3.878, 6.576], [11.533, 1.045, 12.949], [0.884, 3.983, 13.043], [1.172, 1.397, 2.071], [13.286, 10.754, 2.99], [10.162, 8.138, 1.904], [7.282, 0.862, 7.243], [8.298, 7.879, 0.226], [6.232, 10.524, 8.514], [12.435, 10.979, 10.523]], "Se": [[9.431, 2.248, 1.363], [5.089, 3.593, 8.963], [4.78, 7.403, 9.366], [0.173, 13.213, 12.282], [11.36, 0.355, 8.675], [4.409, 8.701, 5.461], [12.335, 9.23, 4.694], [3.525, 1.066, 7.131], [8.033, 4.724, 6.886], [12.354, 8.924, 12.299], [2.868, 11.992, 1.515], [12.363, 0.741, 2.192], [0.883, 11.772, 6.702], [1.524, 2.788, 9.556], [6.356, 10.269, 11.106], [3.194, 5.394, 6.553], [12.753, 1.928, 5.835], [13.328, 5.734, 4.62], [0.451, 6.247, 10.251], [9.297, 8.943, 6.235], [6.962, 2.358, 11.976], [5.262, 9.715, 1.569], [2.827, 9.493, 12.026], [9.935, 11.856, 0.171], [6.545, 13.188, 0.611], [5.528, 0.939, 3.778], [2.071, 0.437, 4.072], [11.392, 6.005, 7.472], [1.214, 8.13, 7.438], [8.874, 5.316, 3.36], [4.592, 13.265, 10.86], [9.056, 11.094, 3.316], [5.537, 11.621, 5.54]], "Si": [[13.282, 9.811, 6.691], [6.671, 0.039, 11.826], [2.905, 5.297, 2.715], [1.881, 0.08, 0.185], [10.993, 3.98, 8.502], [10.781, 7.599, 9.043], [7.241, 3.017, 8.322], [11.891, 7.014, 11.035], [2.526, 7.457, 5.707], [1.556, 7.011, 3.62], [7.933, 12.267, 8.334], [8.259, 4.154, 1.333], [12.246, 3.342, 12.333], [5.361, 0.33, 5.961], [8.878, 8.799, 3.941], [5.476, 5.422, 10.317], [1.507, 6.192, 12.354], [5.612, 1.758, 0.236], [10.91, 2.029, 7.147], [2.569, 3.136, 11.621], [0.248, 7.652, 0.261], [3.125, 9.833, 0.763], [8.54, 7.514, 9.644], [3.736, 4.192, 4.628]]}}, "run_times": ["melt and quench on a learned NEP in LAMMPS, and an anneal on PET-MAD-S 1.6, 6 runs (100 atoms): 957 to 1,515 s each on 4 vCPUs (AMD EPYC, Intel Xeon).", "r²SCAN+rVV10 relaxation in VASP, 6 runs (100 atoms): 269 to 676 s each on 16 vCPUs (AMD EPYC, Intel Xeon).", "r²SCAN response to a field in VASP, with no result, 2 runs: 52 to 62 s each on 16 vCPUs (AMD EPYC, Intel Xeon).", "r²SCAN+rVV10 elastic constants in VASP, 6 runs (100 atoms): 584 to 1,137 s each on 16 vCPUs (AMD EPYC, Intel Xeon).", "HSE06 levels in VASP, 4 runs (100 atoms): 108 to 140 s each on 16 vCPUs (AMD EPYC, Intel Xeon).", "r²SCAN optical spectrum in VASP, 4 runs (100 atoms): 312 to 1,011 s each on 16 vCPUs (AMD EPYC, Intel Xeon).", "r²SCAN response to a field in VASP, 2 runs (100 atoms): 1,158 to 2,162 s each on 16 vCPUs (AMD EPYC, Intel Xeon).", "r²SCAN+rVV10 force constants in VASP, 2 runs (100 atoms): 335 to 452 s each on 16 vCPUs (Intel Xeon)."]}